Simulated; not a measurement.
{"formula": "Sc3CoNi2", "space_group": "P4/mmm", "property": "optical response and colour of a metal", "method": {"name": "r²SCAN", "program": "dft", "known_error": "In our tests on 21 metals, its reflectance near 633 nm missed the measured one by 4 percentage points in the median, but by 19 to 28 in copper, TiN and AuAl₂, and in an earlier test by 38 in VN."}, "notes": ["The spectrum is that of independent particles, without local fields or spin–orbit coupling. The free electrons' damping isn't calculated, but taken as 0.1 eV. The transitions between bands are smeared by 0.1 eV, and their lifetimes, which would smooth peaks and dips, are left out.", "A reflectance is a flat surface's at normal incidence, and the colour is that of its mirror reflection in daylight. They and ε are means over polarisations. The film is free-standing and has that mean ε, and the sunlight is AM1.5G. The sphere is far smaller than the wavelength, and a value for a range is a mean over photon energy. The dip is the lowest clear local minimum from 390 to 750 nm, and its place is only rough.", "These are the figures of the magnetic order that is given, and can change much with that order. The plasma energy and colour can be far off if the moments are false.", "The lowest plasmon is taken as the first energy at which ε₁ rises through zero with an ε₂ under 2, or under 5 if that zero is sharp. The strongest peak of energy loss can lie far higher. Over 8 eV ε₁ often grazes zero, so the plasmon can be many eV wide, and another zero could have counted. Its energy hasn't been tested against measurement.", "The remaining notes are on the crystal's structure and ground state.", "r²SCAN puts the magnetic metals Cr, Fe and Co too low in energy beside many of their compounds, so one that has been made can seem unstable, most of all where that element is among its competing phases.", "r²SCAN can give a metal moments that are too large, or that the real one lacks, and can choose the wrong order."], "structure": {"cell": {"a": 3.166, "c": 9.345}, "sites": [["Sc", "1a", 0, 0, 0], ["Sc", "2g", 0, 0, 0.3345], ["Co", "1d", 0.5, 0.5, 0.5], ["Ni", "2h", 0.5, 0.5, 0.1633]], "relaxed_in": "r²SCAN", "starting_structure": "a calculated one from the Alexandria database"}, "values": {"unscreened_plasma_energy_of_free_electrons_eV": 5.46, "least_unscreened_plasma_energy_over_polarisations_eV": 4.83, "polarisation_of_plasmon_and_onset": "across c", "lowest_plasmon_eV": 13.92, "interband_onset_eV": null, "reflectance_percent": {"450 nm": 41, "550 nm": 38, "633 nm": 40, "650 nm": 41}, "permittivity_at_633_nm": {"ε1": 0.92, "ε2": 9.7}, "dip_in_reflectance": {"wavelength_nm": 560, "reflectance_percent": 38}, "interband_ε2": {"0.5 eV": 13, "0.75 eV": 14, "1 eV": 17, "1.25 eV": 19, "1.5 eV": 13, "2 eV": 9.3, "3 eV": 12, "5 eV": 9.9}, "colour_CIELAB": {"L*": 68, "a*": 2, "b*": -3, "C*": 3}, "sunlight_absorbed_by_an_opaque_piece_percent": 45, "daylight_through_a_10_nm_film_percent": 40, "width_of_hyperbolic_range_eV": 0.0, "absorption_of_a_small_sphere_in_water_um2_per_um3": {"400 to 700 nm": 17, "700 to 1350 nm": 9.1}, "mean_interband_ε2_from_800_to_2500_nm": 16}, "ground_state": {"method": "r²SCAN", "program": "dft", "energy_above_hull_meV_per_atom": 4, "magnetic_order": "ferromagnetic"}, "notes_on_the_results": {"notes": ["The free electrons' plasma energy is 5.46 eV (5.8 across c and 4.8 along c). The plasmon is given for light polarised across c, where the crystal conducts best. That polarisation's ε₁ first rises through zero at 1.85 eV, but with an ε₂ of 8.7 that is too damped to count as a plasmon. The lowest zero that is sharp, or has little loss, is the plasmon at 13.92 eV.", "Up to 8 eV, the mean ε₂ of the transitions between bands has local peaks of 20 at 1.2 eV, 15 at 3.3 eV and 5.1 at 7.2 eV. For light polarised across c, the ε₂ of the transitions between bands is already over 1 at 0.3 eV, the lowest energy that is looked at, so no onset is given. A clear window, in which it stays under 1 just above the plasmon, is looked for only where the plasmon lies under 5 eV.", "At 633 nm, by axis, ε is 2.0 + 8.9i across c and −1.3 + 11i along c. Depending on the polarisation, it reflects 36% across c and 47% along c, a contrast of 10 points by the unrounded values.", "Between 0.5 and 5 eV, a small sphere of it in water absorbs with its most prominent peak at 1.80 eV, where its cross-section for each volume is 19 μm² per μm³ and ε is −0.98 + 8.9i for the polarisation that absorbs most. By 5 eV that cross-section has risen further, to 53. The sphere's plasmon needs ε₁ near −3.5 and a small ε₂.", "From 3.86 eV to 4.21 eV, ε₁ is negative for one polarisation and positive for another, and that is the widest of several such stretches. But to count as hyperbolic it has to be larger in size than ε₂ in both, and no such range is 0.05 eV wide. Within that stretch it comes nearest at 3.96 eV, where ε is 2.2 + 13i across c and −0.52 + 12i along c."]}, "run_times": {"this_property": ["r²SCAN single point with independent-particle optics (6 atoms, 968 k-points, 59 empty bands, k·p interpolation between the k-points, spin-polarised): 15 min on 4 vCPUs (AMD EPYC)."]}}